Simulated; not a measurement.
{"title": "Sb in place of P, by its depth in InP(001)-2×4 with mixed dimers", "sort": "surface segregation", "process": "epitaxy on InP from the vapour, or its doping, pretreatment or contamination", "equation": "Sb (deep) + P (shallow) → Sb (shallow) + P (deep)", "surface": "InP(001)-2×4 with mixed dimers: one In–P dimer on a whole layer of paired In atoms. It is clean.", "series": [{"series": "surface segregation, as the dopant changes (its sublattice: anion sites; crystal: InP; face: (001)-2×4 with mixed dimers; cover: none)", "what_changes": "the dopant", "here": "Sb"}, {"series": "surface segregation, as the crystal changes (dopant: Sb; its sublattice: anion sites; face: (001)-2×4 with mixed dimers; cover: none)", "what_changes": "the crystal", "here": "InP"}, {"series": "surface segregation, as the face changes (dopant: Sb; its sublattice: anion sites; crystal: InP; cover: none)", "what_changes": "the face", "here": "(001)-2×4 with mixed dimers"}], "method": {"slab": "The slab has 11 atomic layers, and was built at the bulk's r²SCAN+rVV10 lattice constants. Its lowest two layers are held, as is the underside's ending of H on three dangling bonds in four. The top's reconstruction and cover were chosen, and weren't tested against others. The dopant was relaxed from the lattice's sites. No other form, such as an interstitial, was searched for. For this record DFT relaxed all but the 56 held atoms of the slab's 188 (In₈₂SbP₈₁H₂₄), in a periodic cell of 16.65 by 16.65 Å at 90° (2.77 nm²) that is 27.5 Å high.", "dft": "Plane-wave PAW DFT in our DFT code, with a cutoff of 510 eV (around which the plane waves fade out), the single k-point (0.25, 0.25), Gaussian smearing of 0.02 eV and a dipole correction. Structures were converged on r²SCAN+rVV10's own forces, to 0.03 eV/Å unless a doubt says otherwise, by our optimiser, in which a learned potential only chooses the next point. Each energy is then a single point with a search for lower electronic states, magnetic ones included. The values in HSE06-D3(BJ), rev-vdW-DF2, RPBE and ωB97M-V are such single points on r²SCAN+rVV10's structures, and not those methods' own minima or saddles. RPBE has no dispersion term, so can put a state that dispersion binds, as it does a large adsorbed molecule, far too high.", "search": "Each slab was relaxed by DFT from the built lattice, with no search for rebuilt forms, so a lower form may exist."}, "known_errors": ["This sort of step missed our check against measurements. Against 6 measured segregation enthalpies on Si(001) and Ge(001), r²SCAN+rVV10 was off by 0.29 eV on average (53% of their mean size), and too low in 4. On the same structures the error was 0.30 eV (53%) in HSE06-D3(BJ), 0.26 eV (47%) in rev-vdW-DF2, 0.28 eV (51%) in RPBE. Of 9 differences over 0.3 eV between those cases, r²SCAN+rVV10 had the right sign in 8, and was off by 0.39 eV (72%) on average. The references are all one laboratory's, from growth that may not have reached equilibrium, and no compound was checked.", "On our structures, mostly of non-metals, VASP's single points repeated 133 of r²SCAN+rVV10's barriers to 0.008 eV on average (1% of their mean size), and 159 reaction energies to 0.012 eV (1%). A finer k-mesh moved such values by under 0.01 eV on average (under 1%), and by 0.17 eV at most.", "Segregation energies can depend more on the k-mesh than that average, where the dopant gives a carrier. A dopant can also give its carrier to the surface's own states, and its energy then needn't have levelled off by the deep reference's layer.", "Energies are electronic ones, extrapolated to no smearing, with no zero-point, thermal or entropy terms and no spin–orbit coupling. They hold for this slab and coverage, and the slab's size wasn't varied for this case."], "values": [{"quantity": "segregation energy to the top atomic layer", "definition": "The neutral slab's energy with the Sb atom there, less that with it in the seventh atomic layer, so it's negative where the shallower site is favoured. There is one Sb atom to 277 Å² of the face, so neither state is the dilute bulk's. Where a layer has several such sites, the lowest counts.", "eV": {"r²SCAN+rVV10": -0.82, "HSE06-D3(BJ)": -0.73, "rev-vdW-DF2": -0.8, "RPBE": -0.86, "ωB97M-V": -0.76}, "agreement": "The slab's 4 methods with dispersion agree on the sign, and span 0.09 eV, or 11% of r²SCAN+rVV10's value. RPBE, without dispersion, has the same sign as r²SCAN+rVV10."}, {"quantity": "segregation energy to the third atomic layer", "definition": "As for the value before, at this site.", "eV": {"r²SCAN+rVV10": -0.38, "HSE06-D3(BJ)": -0.35, "rev-vdW-DF2": -0.35, "RPBE": -0.33, "ωB97M-V": -0.37}, "agreement": "The slab's 4 methods with dispersion agree on the sign, and span 0.03 eV, or 8% of r²SCAN+rVV10's value. RPBE, without dispersion, has the same sign as r²SCAN+rVV10."}, {"quantity": "segregation energy to the fifth atomic layer", "definition": "As for the value before, at this site.", "eV": {"r²SCAN+rVV10": -0.12, "HSE06-D3(BJ)": -0.13, "rev-vdW-DF2": -0.1, "RPBE": -0.1, "ωB97M-V": -0.12}, "agreement": "The slab's 4 methods with dispersion agree on the sign, and span 0.03 eV, or 25% of r²SCAN+rVV10's value. RPBE, without dispersion, has the same sign as r²SCAN+rVV10."}], "states": {"about": "All of these are r²SCAN+rVV10's, unless a key names another method. An atom's number is its place in the cell, and a bonded neighbour is any atom within about 1.3 times the sum of the covalent radii, which at a saddle can be a mere contact. A slab's gap and edges are those of the whole thin slab at its k-points, surface states and underside included, so they aren't the material's own. Those points omit Γ, so they can overstate even the slab's gap, and serve only to compare states. The dipole is the whole cell's, and is positive where its positive end is on top.", "each": [{"state": "Sb in the top atomic layer", "formula": "In₈₂SbP₈₁H₂₄", "forms_relaxed_by_dft": 1, "bonded_neighbours_Å": {"Sb3": "In14 2.84, In15 2.84, In2 2.85"}, "bader_charges_e": {"Sb3": -0.41}, "gap_eV": {"r²SCAN+rVV10": 1.44, "HSE06-D3(BJ)": 1.75}, "band_edges_from_the_vacuum_eV": {"r²SCAN+rVV10": {"highest_filled": -4.69, "lowest_empty": -3.24}, "HSE06-D3(BJ)": {"highest_filled": -4.77, "lowest_empty": -3.02}}, "dipole_e_Å": 0.31, "positions_Å": "In2 8.39 7.32 21.46; Sb3 8.39 10.10 22.08; In14 6.36 10.36 20.11; In15 10.42 10.35 20.11"}, {"state": "Sb in the third atomic layer", "formula": "In₈₂SbP₈₁H₂₄", "forms_relaxed_by_dft": 4, "bonded_neighbours_Å": {"Sb25": "In9 2.80, In41 2.82, In5 2.88, In42 2.89"}, "bader_charges_e": {"Sb25": -0.6}, "gap_eV": {"r²SCAN+rVV10": 1.42, "HSE06-D3(BJ)": 1.72}, "band_edges_from_the_vacuum_eV": {"r²SCAN+rVV10": {"highest_filled": -4.68, "lowest_empty": -3.26}, "HSE06-D3(BJ)": {"highest_filled": -4.75, "lowest_empty": -3.03}}, "dipole_e_Å": 0.29, "positions_Å": "In5 3.58 1.83 20.19; In9 3.31 6.44 19.97; Sb25 2.04 4.06 19.22; In41 -0.08 4.14 17.35; In42 4.22 4.14 17.33"}, {"state": "Sb in the fifth atomic layer", "formula": "In₈₂SbP₈₁H₂₄", "forms_relaxed_by_dft": 3, "bonded_neighbours_Å": {"Sb57": "In73 2.77, In76 2.77, In45 2.77, In41 2.78"}, "bader_charges_e": {"Sb57": -0.57}, "gap_eV": {"r²SCAN+rVV10": 1.44, "HSE06-D3(BJ)": 1.74}, "band_edges_from_the_vacuum_eV": {"r²SCAN+rVV10": {"highest_filled": -4.67, "lowest_empty": -3.23}, "HSE06-D3(BJ)": {"highest_filled": -4.75, "lowest_empty": -3.01}}, "dipole_e_Å": 0.29, "positions_Å": "In41 0.07 3.96 17.60; In45 0.06 8.52 17.55; Sb57 0.07 6.22 15.99; In73 2.23 6.24 14.25; In76 -2.10 6.21 14.25"}, {"state": "Sb in the seventh atomic layer", "formula": "In₈₂SbP₈₁H₂₄", "forms_relaxed_by_dft": 2, "bonded_neighbours_Å": {"Sb93": "In109 2.75, In77 2.75, In110 2.76, In73 2.76"}, "bader_charges_e": {"Sb93": -0.59}, "gap_eV": {"r²SCAN+rVV10": 1.43, "HSE06-D3(BJ)": 1.73}, "band_edges_from_the_vacuum_eV": {"r²SCAN+rVV10": {"highest_filled": -4.69, "lowest_empty": -3.26}, "HSE06-D3(BJ)": {"highest_filled": -4.76, "lowest_empty": -3.04}}, "dipole_e_Å": 0.28, "positions_Å": "In73 2.09 6.07 14.49; In77 2.09 10.57 14.45; Sb93 2.11 8.31 12.88; In109 -0.10 8.32 11.23; In110 4.38 8.33 11.32"}]}, "run_times": ["r²SCAN+rVV10 relaxation in our DFT code, with the learned potential PET-MAD choosing the steps, 10 runs (188 atoms): 297 to 1,285 s each on 16 vCPUs (AMD EPYC, Intel Xeon).", "r²SCAN+rVV10 single point in our DFT code, with a search for lower electronic states, 10 runs (188 atoms): 313 to 563 s each on 16 vCPUs (AMD EPYC, Intel Xeon).", "rev-vdW-DF2 single point in our DFT code, with a search for lower electronic states, 4 runs (188 atoms): 254 to 776 s each on 16 vCPUs (Intel Xeon).", "RPBE single point in our DFT code, with a search for lower electronic states, 4 runs (188 atoms): 211 to 628 s each on 16 vCPUs (AMD EPYC, Intel Xeon).", "HSE06-D3(BJ) single point in our DFT code, with a search for lower electronic states, 4 runs (188 atoms): 1,737 to 2,135 s each on 32 vCPUs (Intel Xeon).", "ωB97M-V single point in our DFT code, with a search for lower electronic states, 4 runs (188 atoms): 6,023 to 15,990 s each on 32 vCPUs (AMD EPYC 9755, Intel Xeon)."]}